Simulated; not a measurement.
{"formula": "Sn6Te3Se2S", "space_group": "C2/m", "property": "relaxed structure and formation energy", "method": {"name": "r²SCAN+rVV10", "program": "our DFT code", "known_error": "On compounds with a large volume per atom in our tests, it missed measured formation enthalpies by 0.06 eV per atom and volumes by 1.7% on average. Its competing phases and elements may have used any of our builds. Put on one zero, their energies agreed within 0.13 meV per atom in nine of ten, but about one magnetic run in fifty ended in another state."}, "notes": ["A learned potential took the relaxation's first steps, and DFT finished it. No distortion of lower symmetry was looked for, except any that an order of spins or orbitals brings, so the crystal may be unstable against one.", "The values with spin–orbit coupling rest on a further run, with no atom moved. All the others leave it out. In our tests on six compounds, our DFT code and VASP differed by 0.01 eV per atom on average in the coupling's effect on the formation energy.", "The hull is built from a list of measured and predicted phases of these elements, in the same method. Most of those were relaxed by a learned potential and then loosely by DFT, which in a few left the potential's cell as it was.", "A label such as Sn1 counts that element's sites, in the structure's order.", "Our list of phases has no other structure of this formula, so none was compared.", "Its two gaps alone don't show whether spin–orbit coupling has inverted the bands."], "caution": "Some of these results are doubtful; see the notes after them.", "structure": {"cell": {"a": 7.511, "b": 13.012, "c": 7.471, "beta": 109.6}, "sites": [["Sn", "4i", 0.25, 0, 0.7309], ["Sn", "8j", 0.2399, 0.3365, 0.7296], ["Te", "2a", 0, 0, 0], ["Te", "4g", 0, 0.3307, 0], ["Se", "4h", 0, 0.1659, 0.5], ["S", "2d", 0, 0.5, 0.5]], "relaxed_in": "r²SCAN+rVV10", "before_relaxation": {"source": "a calculated one from the Alexandria database", "space_group": "C2/m", "cell": {"a": 7.583, "b": 13.142, "c": 7.572, "beta": 109.51}, "sites": [["Sn", "4i", 0.2505, 0, 0.7312], ["Sn", "8j", 0.2397, 0.3367, 0.7295], ["Te", "2a", 0, 0, 0], ["Te", "4g", 0, 0.3305, 0], ["Se", "4h", 0, 0.1657, 0.5], ["S", "2d", 0, 0.5, 0.5]]}}, "values": {"formation_energy_eV_per_atom": -0.346, "energy_above_hull_meV_per_atom": 42, "cohesive_energy_eV_per_atom": 3.41, "band_gap_eV": 0.0, "states_at_fermi_level_per_eV_per_atom": 0.004, "unenhanced_sommerfeld_coefficient_mJ_per_K2_per_mol_of_atoms": 0.01, "density_g_per_cm3": 6.2, "volume_Å3_per_atom": 28.66, "magnetic_order": "none", "formation_energy_with_spin_orbit_eV_per_atom": -0.334, "band_gap_with_spin_orbit_eV": 0.1, "dimensions_of_bonding": 3, "is_polar": false, "nearest_neighbours_Å": {"Sn–S": 2.94, "Sn–Se": 3.0, "Sn–Te": 3.13}, "neighbours": {"Sn1": "1 S at 2.95 Å, 2 Se at 3.00 Å and 3 Te (2 at 3.14 and 1 at 3.18 Å) [SnSSe₂Te₃ octahedron, angles 87 to 94°]", "Sn2": "1 S at 2.94 Å, 2 Se at 3.00 and 3.01 Å and 3 Te (2 at 3.13 and 1 at 3.16 Å) [SnSSe₂Te₃ octahedron, angles 86 to 94°]", "Te1": "6 Sn (4 at 3.13 and 2 at 3.18 Å)", "Te2": "6 Sn (2 at 3.13, 2 at 3.14 and 2 at 3.16 Å)", "Se": "6 Sn (4 at 3.00 and 2 at 3.01 Å)", "S": "6 Sn (4 at 2.94 and 2 at 2.95 Å)"}, "lowest_mixture_of_other_formulas": [{"formula": "SnTe", "space_group": "Fm-3m", "share_of_atoms": 0.5, "formation_energy_eV_per_atom": -0.283, "structure_is_from": "the Materials Project"}, {"formula": "SnSe", "space_group": "Pnma", "share_of_atoms": 0.333, "formation_energy_eV_per_atom": -0.478, "structure_is_from": "the Materials Project"}, {"formula": "SnS", "space_group": "Pnma", "share_of_atoms": 0.167, "formation_energy_eV_per_atom": -0.522, "structure_is_from": "the Materials Project"}], "energy_above_that_mixture_meV_per_atom": 42}, "notes_on_the_results": {"notes": ["The states at the Fermi level are averaged over about 0.1 eV. The mesh of k-points doesn't resolve so few, so they and the Sommerfeld coefficient are only rough.", "Through its 3 Te, 2 Se and 1 S, each Sn shares edges with 12 Sn, and corners with 6 Sn (Sn–S/Se/Te–Sn 177 to 180°).", "The formation energy is relative to grey Sn, trigonal Te, trigonal Se and orthorhombic S₈.", "No moments survive from a start with parallel spins.", "It has no gap, as the valence and conduction bands overlap, by at least 0.03 eV.", "Its bands, in r²SCAN+rVV10, touch or overlap only slightly, and that functional can close a real gap."]}, "run_times": {"relaxation_and_ground_state": ["The learned potential PET-MAD, first guess at the structure, which DFT may not use (12 atoms): 11 s on 4 vCPUs (Intel Xeon).", "Our DFT code, r²SCAN+rVV10 single point, 3 runs (12 atoms): from 13 s (36 k-points, light settings) to 18 s (36 k-points, spin-polarised, light settings) on 4 vCPUs (AMD EPYC), summing to 49 s.", "Our DFT code, r²SCAN+rVV10 relaxation, 2 runs (12 atoms, 5×5×5 k-mesh): 11 s (2 steps) and 20 s (6 steps) on 16 vCPUs (AMD EPYC).", "Our DFT code, r²SCAN+rVV10 single point with band energies, 4 runs (12 atoms, 80 k-points): from 8 s (bands at 9 k-points) to 23 s (bands at 137 k-points) on 16 vCPUs (AMD EPYC), summing to 54 s.", "Our DFT code, r²SCAN+rVV10 single point with density of states (12 atoms, 4×4×4 k-mesh, 8×8×8 k-mesh for the density of states): 22 s on 16 vCPUs (AMD EPYC).", "Our DFT code, r²SCAN+rVV10+SOC single point with density of states (12 atoms, 4×4×4 k-mesh, 8×8×8 k-mesh for the density of states): 5.1 min on 16 vCPUs (AMD EPYC).", "Our DFT code, r²SCAN+rVV10+SOC single point with band energies, 2 runs (12 atoms, 4×4×4 k-mesh): 27 s (bands at 12 k-points) and 33 s (with a search for the band edges over many further k-points) on 16 vCPUs (AMD EPYC).", "Together these used 2.2 vCPU-hours."]}}